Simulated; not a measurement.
{"formula": "SrNi2Rh", "space_group": "R-3m", "property": "a calculation that gave no result", "of": {"calculation": "magnetocrystalline anisotropy", "settings": {"functional": "r2SCAN", "self-consistent": false}}, "method": {"name": "magnetocrystalline anisotropy, for the crystal as relaxed in r²SCAN", "program": "dft"}, "caution": "The crystal's structure or ground state is in some doubt; see the notes after the results.", "structure": {"cell": {"a": 4.16, "c": 15.43}, "sites": [["Sr", "3a", 0, 0, 0], ["Ni", "6c", 0, 0, 0.185], ["Rh", "3b", 0, 0, 0.5]], "relaxed_in": "r²SCAN", "starting_structure": "a calculated one from the Alexandria database"}, "ground_state": {"method": "r²SCAN", "program": "dft", "energy_above_hull_meV_per_atom": 48, "magnetic_order": "ferromagnetic", "kind_of_order_is_decided_in_this_method": false}, "notes_on_the_results": {"notes": ["The anisotropy is not settled, since the finest k-mesh gives K = −1.60 MJ/m³, but only to within about 0.73. Spin–orbit coupling is added to the collinear state by second variation. In r²SCAN the spin moments within atomic spheres are Ni 0.31, Rh 0.26 μB. The net spin moment gives μ₀M = 0.11 T. The magnetic atoms are taken to be those of Ni and Rh. The finest k-mesh has 18,225 points, with 55 empty bands and a smearing of 0.1 eV.", "The remaining notes are on the crystal's structure and ground state.", "The magnetic order is undecided, since the lowest states are too close to rank with confidence. DFT often gives a metal weak moments that the real one lacks, so this one's may not be real."]}, "run_times": {"this_calculation": ["r²SCAN single point with force-theorem magnetic anisotropy (4 atoms, 675 k-points, spin-polarised): 35 s on 4 vCPUs (AMD EPYC).", "r²SCAN single point with force-theorem magnetic anisotropy, 2 runs (4 atoms, 675 k-points, spin-polarised): 27 s (5,400-point k-mesh for the non-self-consistent bands) and 2.0 min (18,225-point k-mesh for the non-self-consistent bands) on 16 vCPUs.", "pymatgen, Ewald sums of magnetic dipoles: 1 s on 4 vCPUs (Intel Xeon).", "Together these used 41 vCPU-minutes."]}}